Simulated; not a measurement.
{"material": "amorphous Si₀.₈Sr₀.₂O₁.₃₁N₀.₃₃ on GaN", "family": "amorphous insulators on GaN and silicon carbide", "design": {"channel": "GaN", "host": "Si", "guest": "Sr", "share": 0.2, "nitrogen": 0.2}, "what": "one periodic stack of amorphous Si₀.₈Sr₀.₂O₁.₃₁N₀.₃₃ and GaN(0001), with two interfaces", "formula": "Ga120Sr9H18N136O66Si36", "method": "Quenched from the melt with the learned potential PET-MAD, and partly relaxed in r²SCAN with the channel's inner planes held. The barriers use this stack's line-up, HSE06 edges for the channel, and dielectric-dependent PBE0 edges for the vibrating glass. The channel is two mirrored halves, whose backs are capped with hydrogen and face each other across a gap.", "check_against_measurements": {"summary": "Barriers for holes were compared with 18 photoemission values from three groups, mostly of simple oxides on GaN. A change of insulator within one group's values was 0.63 eV off, against 1.03 eV for predicting no change, but among the metal oxides alone it was hardly better than predicting no change. Barriers for electrons failed the same check (1.6 eV off, no better than no change), and oxynitrides, the interface's own dipole and the other properties are unchecked.", "properties": {"barrier for holes": {"bar": "missed, with an error in a change of 0.63 eV, where 0.5 was allowed and predicting no change gives 1.03", "least_change_taken_as_resolved": "0.65 eV"}}, "failed": {"barrier for electrons": "an error in a change of 1.63 eV, against a bar of 0.50 and 1.60 for predicting no change"}}, "known_limit": "Against 12 measured cases on GaN and SiC, ten of this method's conduction edges were within about 0.8 eV, as often high as low. MgO's was about 3 eV too low, and that of an oxide of Al and Ti 1.5 eV too high. So a change in the barrier for electrons between insulators was no better than predicting none.", "caveats": ["By our own rule, a cell is partly crystallised if its cations' strongest Bragg peak is over half a perfect crystal's. Glassy ones have 0.15 to 0.4 of it, and some lie between.", "The hybrid's gaps of these glasses can miss those of real films by about 2 eV either way. Silica's is 9.9 eV against a measured 8.9 (Afanas'ev and Stesmans, 2000), and MgO's barriers on GaN are 2.3 eV for holes and 0.1 for electrons, against a measured 1.2 and 2.8 (Supardan and colleagues, 2019)."], "against_photoemission": "This very pair wasn't compared. In the check's SiO₂ on GaN, the barrier for holes is within 0.1 eV of the median of 2 series of measurements (whose values span 1.2 eV). Nitrogen moves the valence edge, and this design may miss by another amount.", "quench_ps": 13.8, "partly_crystallised": false, "strongest_bragg_peak_of_the_cations": 0.156, "barriers_ev": {"electrons": 1.883, "holes": 1.937}, "r2scan_gap_at_one_k_point_ev": 1.657, "largest_force_left_ev_angstrom": 0.069, "structure_from_learned_potential": {"lattice_angstrom": [[9.567, 5.524, 0.0], [-9.567, 5.524, 0.0], [0.0, 0.0, 47.685]], "sites_fractional": [["Ga", 0.998, 0.4966, 0.5895], ["Ga", 0.1697, 0.8359, 0.5878], ["Ga", 0.9952, 0.9936, 0.5882], ["Ga", 0.1681, 0.3347, 0.5861], ["Ga", 0.3326, 0.6646, 0.5874], ["Ga", 0.3343, 0.167, 0.5866], ["Ga", 0.4989, 0.4982, 0.5912], ["Ga", 0.6639, 0.829, 0.5865], ["Ga", 0.5011, 0.001, 0.5892], ["Ga", 0.6661, 0.3326, 0.5854], ["Ga", 0.8368, 0.6637, 0.588], ["Ga", 0.8352, 0.1668, 0.588], ["N", 0.1646, 0.6656, 0.5759], ["N", 0.3355, 0.9999, 0.5745], ["N", 0.1633, 0.1619, 0.5756], ["N", 0.3341, 0.4999, 0.574], ["N", 0.4988, 0.8353, 0.5744], ["N", 0.4988, 0.3359, 0.5739], ["N", 0.6705, 0.6635, 0.5755], ["N", 0.8318, 0.9981, 0.5752], ["N", 0.6681, 0.1632, 0.5746], ["N", 0.8348, 0.4998, 0.5748], ["N", 0.0002, 0.8298, 0.5744], ["N", 0.9993, 0.3328, 0.5739], ["Ga", 0.1663, 0.6661, 0.5344], ["Ga", 0.3341, 0.9999, 0.5337], ["Ga", 0.1661, 0.1658, 0.534], ["Ga", 0.3343, 0.5003, 0.5338], ["Ga", 0.4995, 0.8341, 0.5338], ["Ga", 0.4996, 0.3348, 0.5336], ["Ga", 0.6667, 0.6651, 0.5343], ["Ga", 0.8332, 0.0, 0.534], ["Ga", 0.6667, 0.1652, 0.5338], ["Ga", 0.8342, 0.5005, 0.5337], ["Ga", 0.9999, 0.8326, 0.5337], ["Ga", 0.9997, 0.3336, 0.5336], ["N", 0.0, 0.5, 0.5205], ["N", 0.1667, 0.8333, 0.5205], ["N", 0.0, 0.0, 0.5205], ["N", 0.1667, 0.3333, 0.5205], ["N", 0.3333, 0.6667, 0.5205], ["N", 0.3333, 0.1667, 0.5205], ["N", 0.5, 0.5, 0.5205], ["N", 0.6667, 0.8333, 0.5205], ["N", 0.5, 0.0, 0.5205], ["N", 0.6667, 0.3333, 0.5205], ["N", 0.8333, 0.6667, 0.5205], ["N", 0.8333, 0.1667, 0.5205], ["Ga", 0.0, 0.5, 0.4795], ["Ga", 0.1667, 0.8333, 0.4795], ["Ga", 0.0, 0.0, 0.4795], ["Ga", 0.1667, 0.3333, 0.4795], ["Ga", 0.3333, 0.6667, 0.4795], ["Ga", 0.3333, 0.1667, 0.4795], ["Ga", 0.5, 0.5, 0.4795], ["Ga", 0.6667, 0.8333, 0.4795], ["Ga", 0.5, 0.0, 0.4795], ["Ga", 0.6667, 0.3333, 0.4795], ["Ga", 0.8333, 0.6667, 0.4795], ["Ga", 0.8333, 0.1667, 0.4795], ["N", 0.1667, 0.6667, 0.466], ["N", 0.3333, 1.0, 0.466], ["N", 0.1667, 0.1667, 0.466], ["N", 0.3333, 0.5, 0.466], ["N", 0.5, 0.8333, 0.466], ["N", 0.5, 0.3333, 0.466], ["N", 0.6667, 0.6667, 0.466], ["N", 0.8333, 1.0, 0.466], ["N", 0.6667, 0.1667, 0.466], ["N", 0.8333, 0.5, 0.466], ["N", 0.0, 0.8333, 0.466], ["N", 1.0, 0.3333, 0.466], ["Ga", 0.1667, 0.6667, 0.425], ["Ga", 0.3333, 1.0, 0.425], ["Ga", 0.1667, 0.1667, 0.425], ["Ga", 0.3333, 0.5, 0.425], ["Ga", 0.5, 0.8333, 0.425], ["Ga", 0.5, 0.3333, 0.425], ["Ga", 0.6667, 0.6667, 0.425], ["Ga", 0.8333, 1.0, 0.425], ["Ga", 0.6667, 0.1667, 0.425], ["Ga", 0.8333, 0.5, 0.425], ["Ga", 0.0, 0.8333, 0.425], ["Ga", 1.0, 0.3333, 0.425], ["N", 0.0, 0.5, 0.4116], ["N", 0.1667, 0.8333, 0.4116], ["N", 0.0, 0.0, 0.4116], ["N", 0.1667, 0.3333, 0.4116], ["N", 0.3333, 0.6667, 0.4116], ["N", 0.3333, 0.1667, 0.4116], ["N", 0.5, 0.5, 0.4116], ["N", 0.6667, 0.8333, 0.4116], ["N", 0.5, 0.0, 0.4116], ["N", 0.6667, 0.3333, 0.4116], ["N", 0.8333, 0.6667, 0.4116], ["N", 0.8333, 0.1667, 0.4116], ["Ga", 0.0, 0.5, 0.3705], ["Ga", 0.1667, 0.8333, 0.3705], ["Ga", 0.0, 0.0, 0.3705], ["Ga", 0.1667, 0.3333, 0.3705], ["Ga", 0.3333, 0.6667, 0.3705], ["Ga", 0.3333, 0.1667, 0.3705], ["Ga", 0.5, 0.5, 0.3705], ["Ga", 0.6667, 0.8333, 0.3705], ["Ga", 0.5, 0.0, 0.3705], ["Ga", 0.6667, 0.3333, 0.3705], ["Ga", 0.8333, 0.6667, 0.3705], ["Ga", 0.8333, 0.1667, 0.3705], ["N", 0.1667, 0.6667, 0.3571], ["N", 0.3333, 1.0, 0.3571], ["N", 0.1667, 0.1667, 0.3571], ["N", 0.3333, 0.5, 0.3571], ["N", 0.5, 0.8333, 0.3571], ["N", 0.5, 0.3333, 0.3571], ["N", 0.6667, 0.6667, 0.3571], ["N", 0.8333, 1.0, 0.3571], ["N", 0.6667, 0.1667, 0.3571], ["N", 0.8333, 0.5, 0.3571], ["N", 0.0, 0.8333, 0.3571], ["N", 1.0, 0.3333, 0.3571], ["H", 0.3333, 1.0, 0.3357], ["H", 0.1667, 0.1667, 0.3357], ["H", 0.3333, 0.5, 0.3357], ["H", 0.5, 0.8333, 0.3357], ["H", 0.6667, 0.6667, 0.3357], ["H", 0.6667, 0.1667, 0.3357], ["H", 0.8333, 0.5, 0.3357], ["H", 0.0, 0.8333, 0.3357], ["H", 1.0, 0.3333, 0.3357], ["Ga", 0.0067, 0.5005, 0.9983], ["Ga", 0.1613, 0.8367, 0.0005], ["Ga", 0.0141, 0.0054, 0.0004], ["Ga", 0.1685, 0.3335, 0.0015], ["Ga", 0.334, 0.6732, 0.0011], ["Ga", 0.3343, 0.1667, 0.9982], ["Ga", 0.4935, 0.4961, 0.9974], ["Ga", 0.6679, 0.8323, 0.9994], ["Ga", 0.5081, 0.0087, 0.0013], ["Ga", 0.6676, 0.3336, 0.9988], ["Ga", 0.8197, 0.6581, 0.0007], ["Ga", 0.8412, 0.1731, 0.9968], ["N", 0.1678, 0.6726, 0.0132], ["N", 0.3357, 0.9994, 0.0122], ["N", 0.1752, 0.1719, 0.0152], ["N", 0.3322, 0.5063, 0.0131], ["N", 0.5036, 0.8385, 0.0131], ["N", 0.504, 0.3369, 0.0132], ["N", 0.6563, 0.6638, 0.0144], ["N", 0.8398, 0.0028, 0.0106], ["N", 0.6736, 0.1699, 0.0136], ["N", 0.8374, 0.4994, 0.012], ["N", 0.9903, 0.8255, 0.0139], ["N", 0.0002, 0.3348, 0.0144], ["Ga", 0.1662, 0.6668, 0.0543], ["Ga", 0.3338, 0.0006, 0.054], ["Ga", 0.1684, 0.1676, 0.055], ["Ga", 0.3339, 0.5006, 0.0541], ["Ga", 0.5009, 0.834, 0.0544], ["Ga", 0.5009, 0.3344, 0.0536], ["Ga", 0.6645, 0.6657, 0.0545], ["Ga", 0.8346, 0.0014, 0.0532], ["Ga", 0.6688, 0.1681, 0.0542], ["Ga", 0.8341, 0.4995, 0.0535], ["Ga", 0.9981, 0.8318, 0.0545], ["Ga", 0.9993, 0.3333, 0.0543], ["N", 0.0, 0.5, 0.0679], ["N", 0.1667, 0.8333, 0.0679], ["N", 0.0, 0.0, 0.0679], ["N", 0.1667, 0.3333, 0.0679], ["N", 0.3333, 0.6667, 0.0679], ["N", 0.3333, 0.1667, 0.0679], ["N", 0.5, 0.5, 0.0679], ["N", 0.6667, 0.8333, 0.0679], ["N", 0.5, 0.0, 0.0679], ["N", 0.6667, 0.3333, 0.0679], ["N", 0.8333, 0.6667, 0.0679], ["N", 0.8333, 0.1667, 0.0679], ["Ga", 0.0, 0.5, 0.1089], ["Ga", 0.1667, 0.8333, 0.1089], ["Ga", 0.0, 0.0, 0.1089], ["Ga", 0.1667, 0.3333, 0.1089], ["Ga", 0.3333, 0.6667, 0.1089], ["Ga", 0.3333, 0.1667, 0.1089], ["Ga", 0.5, 0.5, 0.1089], ["Ga", 0.6667, 0.8333, 0.1089], ["Ga", 0.5, 0.0, 0.1089], ["Ga", 0.6667, 0.3333, 0.1089], ["Ga", 0.8333, 0.6667, 0.1089], ["Ga", 0.8333, 0.1667, 0.1089], ["N", 0.1667, 0.6667, 0.1224], ["N", 0.3333, 1.0, 0.1224], ["N", 0.1667, 0.1667, 0.1224], ["N", 0.3333, 0.5, 0.1224], ["N", 0.5, 0.8333, 0.1224], ["N", 0.5, 0.3333, 0.1224], ["N", 0.6667, 0.6667, 0.1224], ["N", 0.8333, 1.0, 0.1224], ["N", 0.6667, 0.1667, 0.1224], ["N", 0.8333, 0.5, 0.1224], ["N", 0.0, 0.8333, 0.1224], ["N", 1.0, 0.3333, 0.1224], ["Ga", 0.1667, 0.6667, 0.1634], ["Ga", 0.3333, 1.0, 0.1634], ["Ga", 0.1667, 0.1667, 0.1634], ["Ga", 0.3333, 0.5, 0.1634], ["Ga", 0.5, 0.8333, 0.1634], ["Ga", 0.5, 0.3333, 0.1634], ["Ga", 0.6667, 0.6667, 0.1634], ["Ga", 0.8333, 1.0, 0.1634], ["Ga", 0.6667, 0.1667, 0.1634], ["Ga", 0.8333, 0.5, 0.1634], ["Ga", 0.0, 0.8333, 0.1634], ["Ga", 1.0, 0.3333, 0.1634], ["N", 0.0, 0.5, 0.1768], ["N", 0.1667, 0.8333, 0.1768], ["N", 0.0, 0.0, 0.1768], ["N", 0.1667, 0.3333, 0.1768], ["N", 0.3333, 0.6667, 0.1768], ["N", 0.3333, 0.1667, 0.1768], ["N", 0.5, 0.5, 0.1768], ["N", 0.6667, 0.8333, 0.1768], ["N", 0.5, 0.0, 0.1768], ["N", 0.6667, 0.3333, 0.1768], ["N", 0.8333, 0.6667, 0.1768], ["N", 0.8333, 0.1667, 0.1768], ["Ga", 0.0, 0.5, 0.2179], ["Ga", 0.1667, 0.8333, 0.2179], ["Ga", 0.0, 0.0, 0.2179], ["Ga", 0.1667, 0.3333, 0.2179], ["Ga", 0.3333, 0.6667, 0.2179], ["Ga", 0.3333, 0.1667, 0.2179], ["Ga", 0.5, 0.5, 0.2179], ["Ga", 0.6667, 0.8333, 0.2179], ["Ga", 0.5, 0.0, 0.2179], ["Ga", 0.6667, 0.3333, 0.2179], ["Ga", 0.8333, 0.6667, 0.2179], ["Ga", 0.8333, 0.1667, 0.2179], ["N", 0.1667, 0.6667, 0.2313], ["N", 0.3333, 1.0, 0.2313], ["N", 0.1667, 0.1667, 0.2313], ["N", 0.3333, 0.5, 0.2313], ["N", 0.5, 0.8333, 0.2313], ["N", 0.5, 0.3333, 0.2313], ["N", 0.6667, 0.6667, 0.2313], ["N", 0.8333, 1.0, 0.2313], ["N", 0.6667, 0.1667, 0.2313], ["N", 0.8333, 0.5, 0.2313], ["N", 0.0, 0.8333, 0.2313], ["N", 1.0, 0.3333, 0.2313], ["H", 0.3333, 1.0, 0.2527], ["H", 0.1667, 0.1667, 0.2527], ["H", 0.3333, 0.5, 0.2527], ["H", 0.5, 0.8333, 0.2527], ["H", 0.6667, 0.6667, 0.2527], ["H", 0.6667, 0.1667, 0.2527], ["H", 0.8333, 0.5, 0.2527], ["H", 0.0, 0.8333, 0.2527], ["H", 1.0, 0.3333, 0.2527], ["Si", 0.9587, 0.9376, 0.8071], ["O", 0.9511, 0.6328, 0.8266], ["O", 0.809, 0.8423, 0.6984], ["Si", 0.6962, 0.1941, 0.9451], ["O", 0.0248, 0.0976, 0.6904], ["O", 0.8358, 0.1633, 0.7031], ["O", 0.528, 0.7946, 0.7518], ["O", 0.4961, 0.0339, 0.6292], ["O", 0.9982, 0.0072, 0.776], ["Sr", 0.764, 0.9653, 0.6594], ["O", 0.1157, 0.7735, 0.9582], ["O", 0.103, 0.9497, 0.8189], ["Si", 0.0251, 0.1609, 0.8479], ["Si", 0.0725, 0.3768, 0.8032], ["Si", 0.5449, 0.9233, 0.7352], ["Si", 0.697, 0.7353, 0.8795], ["O", 0.8157, 0.3049, 0.8609], ["N", 0.484, 0.519, 0.6293], ["N", 0.5605, 0.5656, 0.8777], ["Si", 0.5189, 0.3679, 0.8299], ["Si", 0.2192, 0.3466, 0.7472], ["Sr", 0.6932, 0.152, 0.8203], ["Si", 0.9774, 0.9303, 0.6995], ["O", 0.1804, 0.7874, 0.7944], ["O", 0.9193, 0.0287, 0.8277], ["O", 0.9105, 0.8661, 0.9513], ["Sr", 0.5684, 0.6486, 0.7129], ["O", 0.1763, 0.6646, 0.9118], ["O", 0.1657, 0.8645, 0.6266], ["O", 0.737, 0.4582, 0.8899], ["O", 0.4053, 0.4403, 0.9624], ["O", 0.668, 0.0763, 0.7454], ["N", 0.9778, 0.4596, 0.6286], ["Si", 0.4004, 0.3168, 0.9431], ["O", 0.3691, 0.0171, 0.821], ["O", 0.1469, 0.3324, 0.6246], ["N", 0.3965, 0.6655, 0.8514], ["Sr", 0.0826, 0.4973, 0.8751], ["O", 0.8397, 0.7728, 0.8048], ["Si", 0.7531, 0.2132, 0.7244], ["O", 0.2693, 0.4242, 0.8821], ["N", 0.2744, 0.2253, 0.9165], ["O", 0.9063, 0.6681, 0.6318], ["N", 0.8509, 0.2113, 0.9559], ["N", 0.0571, 0.9135, 0.7275], ["O", 0.4573, 0.2864, 0.8016], ["O", 0.6759, 0.511, 0.8251], ["Si", 0.4061, 0.5251, 0.8629], ["O", 0.4677, 0.917, 0.7077], ["Si", 0.2607, 0.0696, 0.9042], ["Si", 0.5089, 0.1869, 0.6359], ["Si", 0.0686, 0.8938, 0.9475], ["N", 0.6536, 0.1783, 0.9088], ["O", 0.8776, 0.3581, 0.7381], ["N", 0.8027, 0.4647, 0.6762], ["O", 0.5411, 0.3976, 0.9239], ["O", 0.5678, 0.019, 0.9607], ["Si", 0.5184, 0.8394, 0.8529], ["O", 0.568, 0.4338, 0.7044], ["O", 0.3582, 0.6838, 0.6256], ["N", 0.6364, 0.8047, 0.9587], ["Sr", 0.3278, 0.3284, 0.6581], ["Si", 0.5076, 0.015, 0.9023], ["O", 0.6723, 0.3067, 0.961], ["O", 0.3633, 0.179, 0.6251], ["Si", 0.8151, 0.6585, 0.83], ["O", 0.0343, 0.8755, 0.6728], ["O", 0.8186, 0.7412, 0.858], ["Si", 0.9333, 0.5465, 0.6529], ["Sr", 0.4792, 0.2885, 0.7538], ["Si", 0.4135, 0.0745, 0.8535], ["Si", 0.2303, 0.95, 0.8023], ["O", 0.2484, 0.0201, 0.7714], ["N", 0.0611, 0.1396, 0.8792], ["O", 0.349, 0.7422, 0.9599], ["O", 0.7383, 0.6179, 0.9651], ["O", 0.1664, 0.3782, 0.7767], ["N", 0.0716, 0.5025, 0.9602], ["Sr", 0.3207, 0.8145, 0.6622], ["Si", 0.025, 0.3315, 0.9492], ["O", 0.1403, 0.0025, 0.9728], ["O", 0.0402, 0.3262, 0.6708], ["O", 0.634, 0.8088, 0.6244], ["O", 0.8708, 0.1754, 0.6273], ["O", 0.2089, 0.1932, 0.7457], ["Sr", 0.4258, 0.6594, 0.7988], ["Si", 0.1688, 0.2744, 0.8994], ["O", 0.6917, 0.3222, 0.776], ["O", 0.5645, 0.8915, 0.8207], ["O", 0.6391, 0.2461, 0.712], ["O", 0.9122, 0.3151, 0.7911], ["Si", 0.0051, 0.2303, 0.6982], ["N", 0.736, 0.697, 0.9123], ["Si", 0.0505, 0.6355, 0.8014], ["O", 0.1084, 0.3302, 0.7222], ["Si", 0.1201, 0.025, 0.7537], ["O", 0.0747, 0.3335, 0.9163], ["O", 0.3773, 0.4628, 0.7426], ["O", 0.9592, 0.9337, 0.6257], ["Si", 0.1716, 0.6621, 0.9445], ["O", 0.2769, 0.0588, 0.8698], ["O", 0.6581, 0.8537, 0.8707], ["Si", 0.0186, 0.8388, 0.6396], ["Si", 0.6416, 0.3602, 0.6879], ["O", 0.498, 0.7111, 0.6709], ["O", 0.1163, 0.9372, 0.9157], ["O", 0.0722, 0.6476, 0.6715], ["Si", 0.0058, 0.3262, 0.6372], ["O", 0.1274, 0.5461, 0.8084], ["N", 0.5456, 0.2512, 0.854], ["O", 0.5118, 0.881, 0.9158], ["O", 0.649, 0.3117, 0.6228], ["Si", 0.746, 0.7441, 0.9464], ["Si", 0.52, 0.8538, 0.9488], ["Si", 0.6395, 0.5185, 0.9034], ["O", 0.41, 0.4289, 0.8362], ["Si", 0.493, 0.6696, 0.638], ["O", 0.1099, 0.271, 0.9661], ["Si", 0.6925, 0.2989, 0.8796], ["Si", 0.851, 0.3903, 0.7706], ["N", 0.4861, 0.9767, 0.8667], ["Sr", 0.9664, 0.6379, 0.7149], ["O", 0.3804, 0.0334, 0.9147], ["O", 0.5125, 0.2355, 0.6684], ["O", 0.955, 0.5627, 0.7729], ["O", 0.3954, 0.1954, 0.9621], ["N", 0.0771, 0.3099, 0.8327]]}, "structure_after_r2scan": {"lattice_angstrom": [[9.567, 5.524, 0.0], [-9.567, 5.524, 0.0], [0.0, 0.0, 47.685]], "sites_fractional": [["Ga", 0.9979, 0.4979, 0.5897], ["Ga", 0.169, 0.8373, 0.5886], ["Ga", 0.9963, 0.9951, 0.5883], ["Ga", 0.1681, 0.3357, 0.5862], ["Ga", 0.3326, 0.6653, 0.587], ["Ga", 0.3352, 0.1683, 0.5869], ["Ga", 0.4994, 0.4993, 0.5911], ["Ga", 0.665, 0.8304, 0.5881], ["Ga", 0.5016, 0.0013, 0.5892], ["Ga", 0.6666, 0.3332, 0.5857], ["Ga", 0.8369, 0.6648, 0.5883], ["Ga", 0.8357, 0.1675, 0.5889], ["N", 0.1647, 0.6675, 0.5761], ["N", 0.3356, 0.0004, 0.575], ["N", 0.1646, 0.1634, 0.5757], ["N", 0.3342, 0.5004, 0.5738], ["N", 0.5004, 0.8362, 0.5747], ["N", 0.4997, 0.3363, 0.574], ["N", 0.6711, 0.666, 0.5758], ["N", 0.832, 0.9991, 0.5757], ["N", 0.6687, 0.164, 0.5749], ["N", 0.8346, 0.5005, 0.5749], ["N", 0.0007, 0.8308, 0.5745], ["N", 0.9988, 0.3335, 0.5742], ["Ga", 0.1661, 0.6666, 0.5345], ["Ga", 0.334, 0.9998, 0.5339], ["Ga", 0.1663, 0.1661, 0.534], ["Ga", 0.3342, 0.5002, 0.5337], ["Ga", 0.5002, 0.8344, 0.534], ["Ga", 0.4997, 0.3349, 0.5337], ["Ga", 0.667, 0.6659, 0.5345], ["Ga", 0.8329, 0.0, 0.5343], ["Ga", 0.6669, 0.1654, 0.5339], ["Ga", 0.8341, 0.5007, 0.5338], ["Ga", 0.9999, 0.8326, 0.5337], ["Ga", 0.9994, 0.3335, 0.5337], ["N", 0.0, 0.5, 0.5205], ["N", 0.1667, 0.8333, 0.5205], ["N", 0.0, 0.0, 0.5205], ["N", 0.1667, 0.3333, 0.5205], ["N", 0.3333, 0.6667, 0.5205], ["N", 0.3333, 0.1667, 0.5205], ["N", 0.5, 0.5, 0.5205], ["N", 0.6667, 0.8333, 0.5205], ["N", 0.5, 0.0, 0.5205], ["N", 0.6667, 0.3333, 0.5205], ["N", 0.8333, 0.6667, 0.5205], ["N", 0.8333, 0.1667, 0.5205], ["Ga", 0.0, 0.5, 0.4795], ["Ga", 0.1667, 0.8333, 0.4795], ["Ga", 0.0, 0.0, 0.4795], ["Ga", 0.1667, 0.3333, 0.4795], ["Ga", 0.3333, 0.6667, 0.4795], ["Ga", 0.3333, 0.1667, 0.4795], ["Ga", 0.5, 0.5, 0.4795], ["Ga", 0.6667, 0.8333, 0.4795], ["Ga", 0.5, 0.0, 0.4795], ["Ga", 0.6667, 0.3333, 0.4795], ["Ga", 0.8333, 0.6667, 0.4795], ["Ga", 0.8333, 0.1667, 0.4795], ["N", 0.1667, 0.6667, 0.466], ["N", 0.3333, 1.0, 0.466], ["N", 0.1667, 0.1667, 0.466], ["N", 0.3333, 0.5, 0.466], ["N", 0.5, 0.8333, 0.466], ["N", 0.5, 0.3333, 0.466], ["N", 0.6667, 0.6667, 0.466], ["N", 0.8333, 1.0, 0.466], ["N", 0.6667, 0.1667, 0.466], ["N", 0.8333, 0.5, 0.466], ["N", 0.0, 0.8333, 0.466], ["N", 1.0, 0.3333, 0.466], ["Ga", 0.1667, 0.6667, 0.425], ["Ga", 0.3333, 1.0, 0.425], ["Ga", 0.1667, 0.1667, 0.425], ["Ga", 0.3333, 0.5, 0.425], ["Ga", 0.5, 0.8333, 0.425], ["Ga", 0.5, 0.3333, 0.425], ["Ga", 0.6667, 0.6667, 0.425], ["Ga", 0.8333, 1.0, 0.425], ["Ga", 0.6667, 0.1667, 0.425], ["Ga", 0.8333, 0.5, 0.425], ["Ga", 0.0, 0.8333, 0.425], ["Ga", 1.0, 0.3333, 0.425], ["N", 0.0, 0.5, 0.4116], ["N", 0.1667, 0.8333, 0.4116], ["N", 0.0, 0.0, 0.4116], ["N", 0.1667, 0.3333, 0.4116], ["N", 0.3333, 0.6667, 0.4116], ["N", 0.3333, 0.1667, 0.4116], ["N", 0.5, 0.5, 0.4116], ["N", 0.6667, 0.8333, 0.4116], ["N", 0.5, 0.0, 0.4116], ["N", 0.6667, 0.3333, 0.4116], ["N", 0.8333, 0.6667, 0.4116], ["N", 0.8333, 0.1667, 0.4116], ["Ga", 0.0, 0.5, 0.3705], ["Ga", 0.1667, 0.8333, 0.3705], ["Ga", 0.0, 0.0, 0.3705], ["Ga", 0.1667, 0.3333, 0.3705], ["Ga", 0.3333, 0.6667, 0.3705], ["Ga", 0.3333, 0.1667, 0.3705], ["Ga", 0.5, 0.5, 0.3705], ["Ga", 0.6667, 0.8333, 0.3705], ["Ga", 0.5, 0.0, 0.3705], ["Ga", 0.6667, 0.3333, 0.3705], ["Ga", 0.8333, 0.6667, 0.3705], ["Ga", 0.8333, 0.1667, 0.3705], ["N", 0.1667, 0.6667, 0.3571], ["N", 0.3333, 1.0, 0.3571], ["N", 0.1667, 0.1667, 0.3571], ["N", 0.3333, 0.5, 0.3571], ["N", 0.5, 0.8333, 0.3571], ["N", 0.5, 0.3333, 0.3571], ["N", 0.6667, 0.6667, 0.3571], ["N", 0.8333, 1.0, 0.3571], ["N", 0.6667, 0.1667, 0.3571], ["N", 0.8333, 0.5, 0.3571], ["N", 0.0, 0.8333, 0.3571], ["N", 1.0, 0.3333, 0.3571], ["H", 0.3333, 1.0, 0.3357], ["H", 0.1667, 0.1667, 0.3357], ["H", 0.3333, 0.5, 0.3357], ["H", 0.5, 0.8333, 0.3357], ["H", 0.6667, 0.6667, 0.3357], ["H", 0.6667, 0.1667, 0.3357], ["H", 0.8333, 0.5, 0.3357], ["H", 0.0, 0.8333, 0.3357], ["H", 1.0, 0.3333, 0.3357], ["Ga", 0.005, 0.4985, 0.9987], ["Ga", 0.1593, 0.8357, 0.0008], ["Ga", 0.0119, 0.0029, 0.0006], ["Ga", 0.1665, 0.3313, 0.0016], ["Ga", 0.332, 0.6711, 0.0015], ["Ga", 0.3334, 0.1656, 0.9988], ["Ga", 0.4919, 0.494, 0.9976], ["Ga", 0.666, 0.8302, 0.9997], ["Ga", 0.5062, 0.0064, 0.0017], ["Ga", 0.666, 0.3315, 0.999], ["Ga", 0.8172, 0.6555, 0.001], ["Ga", 0.8387, 0.1713, 0.9974], ["N", 0.1661, 0.6712, 0.0133], ["N", 0.3343, 0.9979, 0.0125], ["N", 0.1732, 0.1695, 0.0152], ["N", 0.3304, 0.5043, 0.0131], ["N", 0.5018, 0.8365, 0.0133], ["N", 0.503, 0.3355, 0.0133], ["N", 0.6547, 0.6622, 0.0146], ["N", 0.8382, 0.0012, 0.0107], ["N", 0.6717, 0.1679, 0.0139], ["N", 0.8357, 0.4975, 0.0121], ["N", 0.9879, 0.8231, 0.0141], ["N", 0.9988, 0.3331, 0.0145], ["Ga", 0.1659, 0.6666, 0.0544], ["Ga", 0.3336, 0.0004, 0.0542], ["Ga", 0.1682, 0.1674, 0.055], ["Ga", 0.3336, 0.5003, 0.0542], ["Ga", 0.5006, 0.8338, 0.0546], ["Ga", 0.5009, 0.3344, 0.0537], ["Ga", 0.6643, 0.6655, 0.0546], ["Ga", 0.8345, 0.0011, 0.0532], ["Ga", 0.6685, 0.1679, 0.0544], ["Ga", 0.8339, 0.4992, 0.0536], ["Ga", 0.9977, 0.8315, 0.0547], ["Ga", 0.9992, 0.3331, 0.0545], ["N", 0.0, 0.5, 0.0679], ["N", 0.1667, 0.8333, 0.0679], ["N", 0.0, 0.0, 0.0679], ["N", 0.1667, 0.3333, 0.0679], ["N", 0.3333, 0.6667, 0.0679], ["N", 0.3333, 0.1667, 0.0679], ["N", 0.5, 0.5, 0.0679], ["N", 0.6667, 0.8333, 0.0679], ["N", 0.5, 0.0, 0.0679], ["N", 0.6667, 0.3333, 0.0679], ["N", 0.8333, 0.6667, 0.0679], ["N", 0.8333, 0.1667, 0.0679], ["Ga", 0.0, 0.5, 0.1089], ["Ga", 0.1667, 0.8333, 0.1089], ["Ga", 0.0, 0.0, 0.1089], ["Ga", 0.1667, 0.3333, 0.1089], ["Ga", 0.3333, 0.6667, 0.1089], ["Ga", 0.3333, 0.1667, 0.1089], ["Ga", 0.5, 0.5, 0.1089], ["Ga", 0.6667, 0.8333, 0.1089], ["Ga", 0.5, 0.0, 0.1089], ["Ga", 0.6667, 0.3333, 0.1089], ["Ga", 0.8333, 0.6667, 0.1089], ["Ga", 0.8333, 0.1667, 0.1089], ["N", 0.1667, 0.6667, 0.1224], ["N", 0.3333, 1.0, 0.1224], ["N", 0.1667, 0.1667, 0.1224], ["N", 0.3333, 0.5, 0.1224], ["N", 0.5, 0.8333, 0.1224], ["N", 0.5, 0.3333, 0.1224], ["N", 0.6667, 0.6667, 0.1224], ["N", 0.8333, 1.0, 0.1224], ["N", 0.6667, 0.1667, 0.1224], ["N", 0.8333, 0.5, 0.1224], ["N", 0.0, 0.8333, 0.1224], ["N", 1.0, 0.3333, 0.1224], ["Ga", 0.1667, 0.6667, 0.1634], ["Ga", 0.3333, 1.0, 0.1634], ["Ga", 0.1667, 0.1667, 0.1634], ["Ga", 0.3333, 0.5, 0.1634], ["Ga", 0.5, 0.8333, 0.1634], ["Ga", 0.5, 0.3333, 0.1634], ["Ga", 0.6667, 0.6667, 0.1634], ["Ga", 0.8333, 1.0, 0.1634], ["Ga", 0.6667, 0.1667, 0.1634], ["Ga", 0.8333, 0.5, 0.1634], ["Ga", 0.0, 0.8333, 0.1634], ["Ga", 1.0, 0.3333, 0.1634], ["N", 0.0, 0.5, 0.1768], ["N", 0.1667, 0.8333, 0.1768], ["N", 0.0, 0.0, 0.1768], ["N", 0.1667, 0.3333, 0.1768], ["N", 0.3333, 0.6667, 0.1768], ["N", 0.3333, 0.1667, 0.1768], ["N", 0.5, 0.5, 0.1768], ["N", 0.6667, 0.8333, 0.1768], ["N", 0.5, 0.0, 0.1768], ["N", 0.6667, 0.3333, 0.1768], ["N", 0.8333, 0.6667, 0.1768], ["N", 0.8333, 0.1667, 0.1768], ["Ga", 0.0, 0.5, 0.2179], ["Ga", 0.1667, 0.8333, 0.2179], ["Ga", 0.0, 0.0, 0.2179], ["Ga", 0.1667, 0.3333, 0.2179], ["Ga", 0.3333, 0.6667, 0.2179], ["Ga", 0.3333, 0.1667, 0.2179], ["Ga", 0.5, 0.5, 0.2179], ["Ga", 0.6667, 0.8333, 0.2179], ["Ga", 0.5, 0.0, 0.2179], ["Ga", 0.6667, 0.3333, 0.2179], ["Ga", 0.8333, 0.6667, 0.2179], ["Ga", 0.8333, 0.1667, 0.2179], ["N", 0.1667, 0.6667, 0.2313], ["N", 0.3333, 1.0, 0.2313], ["N", 0.1667, 0.1667, 0.2313], ["N", 0.3333, 0.5, 0.2313], ["N", 0.5, 0.8333, 0.2313], ["N", 0.5, 0.3333, 0.2313], ["N", 0.6667, 0.6667, 0.2313], ["N", 0.8333, 1.0, 0.2313], ["N", 0.6667, 0.1667, 0.2313], ["N", 0.8333, 0.5, 0.2313], ["N", 0.0, 0.8333, 0.2313], ["N", 1.0, 0.3333, 0.2313], ["H", 0.3333, 1.0, 0.2527], ["H", 0.1667, 0.1667, 0.2527], ["H", 0.3333, 0.5, 0.2527], ["H", 0.5, 0.8333, 0.2527], ["H", 0.6667, 0.6667, 0.2527], ["H", 0.6667, 0.1667, 0.2527], ["H", 0.8333, 0.5, 0.2527], ["H", 0.0, 0.8333, 0.2527], ["H", 1.0, 0.3333, 0.2527], ["Si", 0.9459, 0.9294, 0.8081], ["O", 0.945, 0.6317, 0.8289], ["O", 0.7973, 0.8643, 0.6998], ["Si", 0.6911, 0.1882, 0.9454], ["O", 0.0292, 0.1077, 0.6904], ["O", 0.8433, 0.1794, 0.7032], ["O", 0.5243, 0.8041, 0.7506], ["O", 0.4983, 0.0328, 0.6298], ["O", 0.9826, 0.9986, 0.7771], ["Sr", 0.719, 0.9754, 0.6635], ["O", 0.1094, 0.7656, 0.9582], ["O", 0.0914, 0.9437, 0.8198], ["Si", 0.0133, 0.1522, 0.8486], ["Si", 0.0629, 0.3739, 0.8042], ["Si", 0.5752, 0.9379, 0.7325], ["Si", 0.6864, 0.7281, 0.8803], ["O", 0.8066, 0.2964, 0.8611], ["N", 0.4848, 0.5173, 0.6292], ["N", 0.5509, 0.5586, 0.8782], ["Si", 0.5127, 0.3581, 0.8308], ["Si", 0.2154, 0.3507, 0.7486], ["Sr", 0.6792, 0.1503, 0.8201], ["Si", 0.9659, 0.9379, 0.6995], ["O", 0.177, 0.7837, 0.7967], ["O", 0.905, 0.0175, 0.8292], ["O", 0.9036, 0.8571, 0.9522], ["Sr", 0.5607, 0.6465, 0.7131], ["O", 0.1731, 0.6584, 0.912], ["O", 0.1625, 0.8636, 0.6279], ["O", 0.7299, 0.4507, 0.8905], ["O", 0.4008, 0.4354, 0.9628], ["O", 0.6812, 0.0892, 0.746], ["N", 0.9787, 0.4641, 0.629], ["Si", 0.393, 0.3108, 0.9434], ["O", 0.3588, 0.0117, 0.8219], ["O", 0.1462, 0.3342, 0.6246], ["N", 0.3901, 0.6573, 0.8508], ["Sr", 0.0771, 0.4917, 0.8752], ["O", 0.8285, 0.7637, 0.8057], ["Si", 0.7606, 0.2273, 0.7249], ["O", 0.2619, 0.4172, 0.8822], ["N", 0.2652, 0.2179, 0.9171], ["O", 0.9027, 0.6691, 0.6318], ["N", 0.8462, 0.2068, 0.9566], ["N", 0.0471, 0.9191, 0.7273], ["O", 0.4572, 0.2748, 0.8025], ["O", 0.6695, 0.5024, 0.8266], ["Si", 0.3979, 0.5157, 0.8624], ["O", 0.5328, 0.9398, 0.7014], ["Si", 0.2524, 0.0627, 0.905], ["Si", 0.5094, 0.1859, 0.6363], ["Si", 0.0617, 0.8854, 0.9479], ["N", 0.6457, 0.1706, 0.9093], ["O", 0.8849, 0.3712, 0.7387], ["N", 0.8007, 0.4691, 0.6767], ["O", 0.533, 0.3896, 0.924], ["O", 0.5639, 0.0133, 0.9613], ["Si", 0.5096, 0.8324, 0.8534], ["O", 0.5579, 0.4312, 0.7035], ["O", 0.3556, 0.6813, 0.6252], ["N", 0.6305, 0.7985, 0.9593], ["Sr", 0.3268, 0.3292, 0.6583], ["Si", 0.499, 0.0079, 0.903], ["O", 0.6664, 0.3001, 0.9614], ["O", 0.3642, 0.1786, 0.6255], ["Si", 0.8058, 0.652, 0.8313], ["O", 0.011, 0.8661, 0.6737], ["O", 0.8093, 0.736, 0.859], ["Si", 0.9304, 0.5489, 0.6531], ["Sr", 0.4722, 0.289, 0.7547], ["Si", 0.4042, 0.0668, 0.8545], ["Si", 0.2201, 0.9462, 0.8033], ["O", 0.2326, 0.0116, 0.7721], ["N", 0.0494, 0.1322, 0.88], ["O", 0.3436, 0.7374, 0.9604], ["O", 0.7307, 0.6102, 0.9658], ["O", 0.1592, 0.3895, 0.7769], ["N", 0.0666, 0.4974, 0.9605], ["Sr", 0.3152, 0.8074, 0.6612], ["Si", 0.0197, 0.3265, 0.9494], ["O", 0.1355, 0.9946, 0.973], ["O", 0.0473, 0.3383, 0.6708], ["O", 0.6315, 0.8102, 0.6263], ["O", 0.8684, 0.1793, 0.6285], ["O", 0.1972, 0.1943, 0.749], ["Sr", 0.4098, 0.669, 0.7981], ["Si", 0.1609, 0.2681, 0.8996], ["O", 0.6892, 0.3298, 0.7743], ["O", 0.5567, 0.8895, 0.8214], ["O", 0.6418, 0.2544, 0.7131], ["O", 0.9032, 0.3167, 0.792], ["Si", 0.011, 0.241, 0.6979], ["N", 0.7262, 0.6885, 0.9129], ["Si", 0.0442, 0.6339, 0.8039], ["O", 0.1141, 0.3394, 0.7222], ["Si", 0.1072, 0.0239, 0.7548], ["O", 0.0688, 0.3292, 0.9165], ["O", 0.3761, 0.4635, 0.7452], ["O", 0.9657, 0.9409, 0.6256], ["Si", 0.1666, 0.656, 0.9446], ["O", 0.2678, 0.051, 0.8707], ["O", 0.6469, 0.8462, 0.8717], ["Si", 0.0134, 0.8395, 0.6401], ["Si", 0.6391, 0.3623, 0.688], ["O", 0.479, 0.6946, 0.6711], ["O", 0.1078, 0.929, 0.916], ["O", 0.069, 0.6521, 0.6719], ["Si", 0.0065, 0.33, 0.6374], ["O", 0.1157, 0.541, 0.8118], ["N", 0.5372, 0.2429, 0.8552], ["O", 0.5027, 0.8742, 0.9165], ["O", 0.649, 0.311, 0.6232], ["Si", 0.7387, 0.7362, 0.9468], ["Si", 0.5143, 0.8481, 0.9493], ["Si", 0.6308, 0.5103, 0.9034], ["O", 0.4012, 0.4146, 0.8368], ["Si", 0.4891, 0.6653, 0.6381], ["O", 0.1059, 0.2676, 0.9663], ["Si", 0.6846, 0.291, 0.8802], ["Si", 0.8496, 0.3971, 0.771], ["N", 0.4743, 0.967, 0.8676], ["Sr", 0.9641, 0.65, 0.7146], ["O", 0.3721, 0.0265, 0.9157], ["O", 0.5137, 0.2314, 0.6689], ["O", 0.9525, 0.5676, 0.7749], ["O", 0.3891, 0.1906, 0.9625], ["N", 0.0703, 0.2997, 0.8325]]}, "definitions": "The barrier for holes is the channel's valence edge less the insulator's, and that for electrons is the insulator's conduction edge less the channel's. By our own rule, the glass's valence edge passes over one filled level for every 20 anions, which in oxides usually puts it 0.2 to 0.7 eV under the highest, and with nitrogen can put it further. Its conduction edge passes over up to as many empty levels that are spread over fewer than ten atoms.", "run_times": ["r²SCAN and HSE06 on the channel's crystal (4 atoms): 11 s on 16 vCPUs (Intel Xeon).", "melt, quench and vibrations of the glass with PET-MAD, 6 runs (116 atoms): 1,119 to 1,646 s each on 4 vCPUs (AMD EPYC, Intel Xeon).", "r²SCAN relaxation of the glass in the DFT code, 6 runs (116 atoms): 174 to 798 s each on 16 vCPUs (Intel Xeon).", "levels of the glass in the DFT code, once with HSE06 and twice with dielectric-dependent PBE0, 6 runs (116 atoms): 270 to 473 s each on 16 vCPUs (AMD EPYC, Intel Xeon).", "melt and quench of the insulator on the channel with PET-MAD, 10 runs (295 atoms): 557 to 1,597 s each on 16 vCPUs (AMD EPYC, Intel Xeon).", "r²SCAN relaxation of the stack in the DFT code, 10 runs (385 atoms): 408 to 1,336 s each on 16 vCPUs (Intel Xeon)."]}